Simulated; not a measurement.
{"formula": "Mg3Cu2Zn", "space_group": "P4/mmm", "property": "relaxed structure and formation energy", "method": {"name": "r²SCAN", "program": "dft", "known_error": "On alloys and other crystals with few anions or none in our tests, it missed measured formation enthalpies by 0.05 eV per atom and volumes by 1.5% on average. Its competing phases and elements may have used any of our builds. Put on one zero, their energies agreed within 0.13 meV per atom in nine of ten, but about one magnetic run in fifty ended in another state."}, "notes": ["A learned potential took the relaxation's first steps, and DFT finished it. No distortion of lower symmetry was looked for, except any that an order of spins or orbitals brings, so the crystal may be unstable against one.", "The hull is built from a list of measured and predicted phases of these elements, in the same method. Most of those were relaxed by a learned potential and then loosely by DFT, which in a few left the potential's cell as it was.", "In our tests the cohesive energies of 22 transition metals missed by 0.4 eV per atom on average, and a compound carries its elements' errors in proportion.", "The states at the Fermi level are averaged over about 0.1 eV.", "A label such as Mg1 counts that element's sites, in the structure's order.", "The formation energy is relative to hcp Mg, fcc Cu and hcp Zn.", "Our list of phases has no other structure of this formula, so none was compared."], "values": {"formation_energy_eV_per_atom": -0.069, "energy_above_hull_meV_per_atom": 82, "cohesive_energy_eV_per_atom": 2.47, "band_gap_eV": 0.0, "states_at_fermi_level_per_eV_per_atom": 0.28, "unenhanced_sommerfeld_coefficient_mJ_per_K2_per_mol_of_atoms": 0.65, "density_g_per_cm3": 4.63, "volume_Å3_per_atom": 15.86, "magnetic_order": "none", "dimensions_of_bonding": 3, "is_polar": false, "nearest_neighbours_Å": {"Mg–Cu": 2.7, "Mg–Zn": 2.81}, "neighbours": {"Mg1": "8 Cu at 2.70 Å and 6 Mg (2 at 3.07 and 4 at 3.15 Å)", "Mg2": "4 Cu at 2.71 Å, 4 Zn at 2.81 Å and 5 Mg (1 at 3.07 and 4 at 3.15 Å)", "Cu": "8 Mg (4 at 2.70 and 4 at 2.71 Å), 5 Cu (1 at 3.06 and 4 at 3.15 Å) and 1 Zn at 3.26 Å", "Zn": "8 Mg at 2.81 Å, 4 Zn at 3.15 Å and 2 Cu at 3.26 Å"}, "lowest_mixture_of_other_formulas": [{"formula": "Mg2Cu", "space_group": "Fddd", "share_of_atoms": 0.5, "formation_energy_eV_per_atom": -0.095, "structure_is_from": "the Materials Project"}, {"formula": "MgCuZn", "space_group": "Imma", "share_of_atoms": 0.5, "formation_energy_eV_per_atom": -0.208, "structure_is_from": "the Materials Project"}], "energy_above_that_mixture_meV_per_atom": 82}, "structure": {"cell": {"a": 3.15, "c": 9.587}, "sites": [["Mg", "1a", 0, 0, 0], ["Mg", "2g", 0, 0, 0.3206], ["Cu", "2h", 0.5, 0.5, 0.1595], ["Zn", "1d", 0.5, 0.5, 0.5]], "relaxed_in": "r²SCAN", "before_relaxation": {"source": "a guess, made by putting other elements into a known structure and scaling its cell", "space_group": "P4/mmm", "cell": {"a": 3.2, "c": 9.81}, "sites": [["Mg", "1a", 0, 0, 0], ["Mg", "2g", 0, 0, 0.3183], ["Cu", "2h", 0.5, 0.5, 0.1607], ["Zn", "1d", 0.5, 0.5, 0.5]]}}, "notes_on_the_results": {"notes": ["No lower state came from starting with parallel spins."]}, "run_times": {"relaxation_and_ground_state": ["The learned potential PET-MAD, first guess at the structure, which DFT may not use (6 atoms): 14 s on 4 vCPUs (AMD EPYC).", "r²SCAN single point, 5 runs (6 atoms): from 6 s (100 k-points, spin-polarised) to 11 s (968 k-points) on 4 vCPUs (AMD EPYC), summing to 40 s.", "r²SCAN relaxation (6 atoms, 392 k-points, 5 steps): 14 s on 4 vCPUs (AMD EPYC).", "r²SCAN relaxation (6 atoms, 968 k-points, 6 steps): 9 s on 16 vCPUs (AMD EPYC).", "r²SCAN single point with band energies (6 atoms, 486 k-points, bands at 234 k-points): 16 s on 4 vCPUs (AMD EPYC).", "Together these used 8.0 vCPU-minutes."]}}